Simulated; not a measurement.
{"formula": "Cu2P2O7", "space_group": "C2/m", "property": "Bader charges", "method": {"name": "r²SCAN+U (U = 3 eV on Cu), with Bader's analysis of the density", "program": "our DFT code", "known_error": "In our tests on over 100 crystals, our DFT code's and VASP's mean charges of an element differed by 0.01 e in the median, and by about 0.3 e at most, in perchlorates, where our DFT code's match a calculation with all the electrons."}, "notes": ["Sites are numbered by element in the order of the structure's list, and are given only where an element's atoms differ by 0.05 e or more.", "A Bader charge is not an oxidation state: in a salt it's usually smaller, and in an alloy it also counts how the atoms share the space.", "Our own script averages the atoms' charges, and gives any maximum of the density on a bond between two like atoms of a non-metal or metalloid to those atoms.", "The remaining notes are on the crystal's structure and ground state.", "In our tests on ten oxides and oxychlorides of divalent Cu, the gap in r²SCAN with a U missed measured ones by 0.4 eV on average, and was from 1.0 too narrow to 0.4 too wide.", "r²SCAN+U can choose the wrong magnetic order, or give one to a crystal that really has none."], "structure": {"cell": {"a": 6.892, "b": 8.129, "c": 4.571, "beta": 109.56}, "sites": [["Cu", "4g", 0, 0.3119, 0], ["P", "4i", 0.2008, 0, 0.4081], ["O", "2c", 0, 0, 0.5], ["O", "4i", 0.3794, 0, 0.7209], ["O", "8j", 0.204, 0.1549, 0.2269]], "relaxed_in": "r²SCAN+U (U = 3 eV on Cu)", "starting_structure": "a calculated one from the Open Quantum Materials Database"}, "values": {"mean_charges_e": {"Cu": 1.35, "P": 3.91, "O": -1.5}, "charges_of_unlike_sites_e": {"O1": -1.64, "O2": -1.46, "O3": -1.49}, "mean_basin_volumes_Å3": {"Cu": 10.0, "P": 2.7, "O": 13.6}}, "ground_state": {"method": "r²SCAN+U", "program": "our DFT code", "energy_above_hull_meV_per_atom": 0, "magnetic_order": "antiferromagnetic"}, "notes_on_the_results": {"notes": ["The remaining notes are on the crystal's structure and ground state.", "The crystal's relaxation began in space group P1 with 11 atoms in the primitive cell, and ended within 0.03 Å of the higher symmetry of space group C2/m."]}, "run_times": {"this_property": ["Our DFT code, r²SCAN+U single point with Bader charges (22 atoms, 180 k-points, spin-polarised): 48 s on 16 vCPUs (AMD EPYC)."]}}